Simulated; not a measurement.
{"formula": "C16H9ClF3N3O2", "space_group": "Pc", "property": "spin–orbit splittings at the band edges", "method": {"name": "r²SCAN with spin–orbit coupling", "program": "dft", "known_error": "In our tests on 11 semiconductors with no atom heavier than tellurium, r²SCAN's split-off energies were typically 5% under the measured ones (in Carrier and Wei, arXiv:cond-mat/0403409), while its gaps are usually too narrow, and its spin splittings have had only one test against measurement (Sakano et al., arXiv:1205.3005)."}, "notes": ["The bands, and so the gap, were made self-consistent with spin–orbit coupling, with no atom moved.", "Coordinates of k are in the reciprocal axes of the conventional cell.", "The remaining notes are on the crystal's structure and ground state.", "In a crystal of molecules, the gap in r²SCAN+rVV10 was typically 35 to 45% narrower than by G₀W₀ in our tests."], "caution": "The crystal's structure or ground state is in some doubt; see the notes after the results.", "values": {"r²SCAN_gap_without_the_coupling_eV": 3.22, "r²SCAN_gap_with_the_coupling_eV": 3.22, "valence_top_at": "zone-boundary point k = (0.5, 0.5, 0)", "conduction_bottom_at": "zone-boundary point k = (0.5, 0.5, 0)", "valence_spin_splitting_meV": 0, "valence_spin_splitting_coefficient_α_eV_Å": "under 0.05", "conduction_spin_splitting_meV": 0, "conduction_spin_splitting_coefficient_α_eV_Å": "under 0.05"}, "structure": {"cell": {"a": 10.622, "b": 5.037, "c": 13.647, "beta": 92.39}, "sites": [["C", "2a", 0, 0.0077, 0], ["C", "2a", 0.0162, 0.0643, 0.0994], ["C", "2a", 0.0653, 0.197, 0.4568], ["C", "2a", 0.0976, 0.0912, 0.6567], ["C", "2a", 0.1476, 0.3496, 0.5146], ["C", "2a", 0.1636, 0.2996, 0.6151], ["C", "2a", 0.2401, 0.4763, 0.6777], ["C", "2a", 0.3451, 0.3586, 0.1559], ["C", "2a", 0.4586, 0.4443, 0.5262], ["C", "2a", 0.5028, 0.2948, 0.8737], ["C", "2a", 0.5298, 0.4933, 0.4368], ["C", "2a", 0.5718, 0.2611, 0.7904], ["C", "2a", 0.6256, 0.3143, 0.4163], ["C", "2a", 0.6689, 0.4362, 0.7721], ["C", "2a", 0.696, 0.3505, 0.3344], ["C", "2a", 0.7464, 0.4011, 0.6841], ["H", "2a", 0.0509, 0.2412, 0.3795], ["H", "2a", 0.1094, 0.0536, 0.7348], ["H", "2a", 0.1961, 0.5132, 0.4811], ["H", "2a", 0.4392, 0.1493, 0.0527], ["H", "2a", 0.4269, 0.1574, 0.8875], ["H", "2a", 0.5491, 0.0992, 0.7409], ["H", "2a", 0.6459, 0.1508, 0.4659], ["H", "2a", 0.7721, 0.215, 0.3196], ["H", "2a", 0.9647, 0.2258, 0.1311], ["O", "2a", 0.2942, 0.2831, 0.3023], ["O", "2a", 0.4444, 0.2209, 0.5601], ["N", "2a", 0.2114, 0.4748, 0.2684], ["N", "2a", 0.3765, 0.2145, 0.2325], ["N", "2a", 0.4096, 0.3361, 0.0699], ["Cl", "2a", 0.8951, 0.1969, 0.9286], ["F", "2a", 0.7156, 0.4196, 0.1132], ["F", "2a", 0.7337, 0.1591, 0.6436], ["F", "2a", 0.8703, 0.4367, 0.7064]], "relaxed_in": "r²SCAN+rVV10", "starting_structure": "a measured one from the Crystallography Open Database"}, "ground_state": {"method": "r²SCAN+rVV10", "program": "dft", "energy_above_hull_meV_per_atom": 353, "magnetic_order": "none"}, "notes_on_the_results": {"notes": ["Without the coupling, neither edge is a threefold level that lies clear of the other bands, so no split-off energy is given.", "Spins at the valence edge: the band's two branches lie within 1 meV of each other. Near the zone-boundary point k = (0.5, 0.5, 0) they have no splitting that is linear in k, or one with a coefficient under 0.05 eV Å.", "Spins at the conduction edge: the band's two branches lie within 1 meV of each other. Near the zone-boundary point k = (0.5, 0.5, 0) they have no splitting that is linear in k, or one with a coefficient under 0.05 eV Å.", "The remaining notes are on the crystal's structure and ground state.", "The crystal's relaxation moved far from the starting structure.", "Its volume ends 7% smaller than in the measured structure from which it began. The calculation leaves out thermal and zero-point expansion."]}, "run_times": {"this_property": ["r²SCAN single point, 2 runs (68 atoms): 23 s (16 k-points) and 51 s (60 k-points) on 16 vCPUs (Intel Xeon).", "r²SCAN single point with band energies, 3 runs (68 atoms, 16 k-points): from 26 s (bands at 10 k-points) to 60 s (bands at 42 k-points) on 16 vCPUs (Intel Xeon), summing to 2.0 min.", "r²SCAN+SOC single point with band energies (68 atoms, 16 k-points, with a search for the band edges over many further k-points): 7.0 min on 16 vCPUs (Intel Xeon).", "Together these used 2.7 vCPU-hours."]}}